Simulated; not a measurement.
{"formula": "Ag5Au2Zn5", "space_group": "C2/m", "property": "relaxed structure and formation energy", "method": {"name": "r²SCAN", "program": "dft", "known_error": "On alloys and other crystals with few anions or none in our tests, it missed measured formation enthalpies by 0.05 eV per atom and volumes by 1.5% on average. Its competing phases and elements may have used any of our builds. Put on one zero, their energies agreed within 0.13 meV per atom in nine of ten, but about one magnetic run in fifty ended in another state."}, "notes": ["A learned potential took the relaxation's first steps, and DFT finished it. No distortion of lower symmetry was looked for, except any that an order of spins or orbitals brings, so the crystal may be unstable against one.", "The values with spin–orbit coupling rest on a further run, with no atom moved. All the others leave it out.", "The hull is built from a list of measured and predicted phases of these elements, in the same method. Most of those were relaxed by a learned potential and then loosely by DFT, which in a few left the potential's cell as it was.", "In our tests the cohesive energies of 22 transition metals missed by 0.4 eV per atom on average, and a compound carries its elements' errors in proportion.", "The states at the Fermi level are averaged over about 0.1 eV.", "A label such as Ag1 counts that element's sites, in the structure's order.", "The formation energy is relative to fcc Ag, fcc Au and hcp Zn.", "Our list of phases has no other structure of this formula, so none was compared."], "structure": {"cell": {"a": 13.222, "b": 4.487, "c": 7.691, "beta": 122.97}, "sites": [["Ag", "2a", 0, 0, 0], ["Ag", "4i", 0.0819, 0, 0.4262], ["Ag", "4i", 0.1787, 0, 0.862], ["Au", "4i", 0.3426, 0, 0.7083], ["Zn", "2d", 0, 0.5, 0.5], ["Zn", "4i", 0.2618, 0, 0.2881], ["Zn", "4i", 0.4231, 0, 0.1094]], "relaxed_in": "r²SCAN", "before_relaxation": {"source": "a calculated one from the Alexandria database", "space_group": "C2/m", "cell": {"a": 13.484, "b": 4.518, "c": 7.866, "beta": 123.93}, "sites": [["Ag", "2a", 0, 0, 0], ["Ag", "4i", 0.0817, 0, 0.4253], ["Ag", "4i", 0.1789, 0, 0.8604], ["Au", "4i", 0.3422, 0, 0.7076], ["Zn", "2d", 0, 0.5, 0.5], ["Zn", "4i", 0.261, 0, 0.2867], ["Zn", "4i", 0.4233, 0, 0.1085]]}}, "values": {"formation_energy_eV_per_atom": -0.09, "energy_above_hull_meV_per_atom": 25, "cohesive_energy_eV_per_atom": 2.47, "band_gap_eV": 0.0, "states_at_fermi_level_per_eV_per_atom": 0.24, "unenhanced_sommerfeld_coefficient_mJ_per_K2_per_mol_of_atoms": 0.56, "density_g_per_cm3": 10.93, "volume_Å3_per_atom": 15.95, "magnetic_order": "none", "formation_energy_with_spin_orbit_eV_per_atom": -0.093, "band_gap_with_spin_orbit_eV": 0.0, "states_at_fermi_level_with_spin_orbit_per_eV_per_atom": 0.24, "dimensions_of_bonding": 3, "is_polar": false, "nearest_neighbours_Å": {"Zn–Zn": 2.6, "Au–Zn": 2.61, "Ag–Zn": 2.68}, "neighbours": {"Ag1": "6 Zn (4 at 2.78 and 2 at 2.92 Å), 4 Ag (2 at 2.84 and 2 at 3.07 Å) and 4 Au at 3.05 Å", "Ag2": "7 Zn (2 at 2.68 and 5 at 3.03 to 3.13 Å), 4 Ag at 2.84 to 2.94 Å and 3 Au (2 at 2.87 and 1 at 2.91 Å)", "Ag3": "6 Zn at 2.69 to 2.83 Å, 5 Ag at 2.86 to 3.07 Å and 1 Au at 2.98 Å", "Au": "5 Zn at 2.61 to 2.80 Å and 6 Ag at 2.87 to 3.05 Å", "Zn1": "4 Zn (2 at 2.60 and 2 at 2.64 Å) and 4 Ag at 2.68 Å", "Zn2": "3 Au (2 at 2.64 and 1 at 2.80 Å), 2 Zn at 2.64 and 3.10 Å and 7 Ag at 2.82 to 3.09 Å", "Zn3": "2 Zn at 2.60 and 3.10 Å, 2 Au at 2.61 and 2.66 Å and 7 Ag (5 at 2.69 to 2.78 and 2 at 3.13 Å)"}, "shortest_distances_of_other_pairs_Å": {"Au–Au": 3.57}, "lowest_mixture_of_other_formulas": [{"formula": "AgAuZn2", "space_group": "Fm-3m", "share_of_atoms": 0.667, "formation_energy_eV_per_atom": -0.158, "structure_is_from": "the Materials Project"}, {"formula": "Ag2Zn", "space_group": "P-62m", "share_of_atoms": 0.25, "formation_energy_eV_per_atom": -0.038, "structure_is_from": "Alexandria"}, {"formula": "Ag", "share_of_atoms": 0.083}], "energy_above_that_mixture_meV_per_atom": 25}, "notes_on_the_results": {"notes": ["No lower state came from starting with parallel spins."]}, "run_times": {"relaxation_and_ground_state": ["The learned potential PET-MAD, first guess at the structure, which DFT may not use (12 atoms): 18 s on 4 vCPUs (Intel Xeon).", "r²SCAN single point, 2 runs (12 atoms): 14 s (192 k-points, light settings) and 16 s (45 k-points, spin-polarised) on 4 vCPUs (Intel Xeon).", "r²SCAN single point, 3 runs (12 atoms): from 6 s to 10 s (both of those: 192 k-points, spin-polarised, light settings) on 16 vCPUs (AMD EPYC), summing to 26 s.", "r²SCAN relaxation, 2 runs (12 atoms): 15 s (525 k-points, 5 steps) and 17 s (225 k-points, 6 steps) on 16 vCPUs.", "r²SCAN single point with band energies (12 atoms, 240 k-points, bands at 296 k-points): 22 s on 16 vCPUs (Intel Xeon).", "r²SCAN single point with density of states (12 atoms, 108 k-points, 864-point k-mesh for the density of states): 14 s on 16 vCPUs (Intel Xeon).", "r²SCAN+SOC single point with density of states (12 atoms, 108 k-points, 864-point k-mesh for the density of states): 56 s on 16 vCPUs (AMD EPYC).", "Together these used 43 vCPU-minutes."]}}